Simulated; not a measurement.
{"formula": "CaLaPd2Ge4", "space_group": "Amm2", "property": "optical response and colour of a metal", "method": {"name": "r²SCAN", "program": "dft", "known_error": "In our tests on 21 metals, its reflectance near 633 nm missed the measured one by 4 percentage points in the median, but by 19 to 28 in copper, TiN and AuAl₂, and in an earlier test by 38 in VN."}, "notes": ["The spectrum is that of independent particles, without local fields or spin–orbit coupling. The free electrons' damping isn't calculated, but taken as 0.1 eV. The transitions between bands are smeared by 0.1 eV, and their lifetimes, which would smooth peaks and dips, are left out.", "A reflectance is a flat surface's at normal incidence, and the colour is that of its mirror reflection in daylight. They and ε are means over polarisations. The film is free-standing and has that mean ε, and the sunlight is AM1.5G. The sphere is far smaller than the wavelength, and a value for a range is a mean over photon energy.", "r²SCAN misplaces the f levels of La, so the transitions from or to them are unreliable.", "The lowest plasmon is taken as the first energy at which ε₁ rises through zero with an ε₂ under 2, or under 5 if that zero is sharp. The strongest peak of energy loss can lie far higher. Over 8 eV ε₁ often grazes zero, so the plasmon can be many eV wide, and another zero could have counted. Its energy hasn't been tested against measurement."], "structure": {"cell": {"a": 4.252, "b": 4.369, "c": 17.894}, "sites": [["Ca", "2a", 0, 0, 0], ["La", "2b", 0.5, 0, 0.2138], ["Pd", "2a", 0, 0, 0.7804], ["Pd", "2b", 0.5, 0, 0.4292], ["Ge", "2a", 0, 0, 0.3559], ["Ge", "2a", 0, 0, 0.6428], ["Ge", "2b", 0.5, 0, 0.5664], ["Ge", "2b", 0.5, 0, 0.8571]], "relaxed_in": "r²SCAN", "starting_structure": "a calculated one from the Open Quantum Materials Database"}, "values": {"unscreened_plasma_energy_of_free_electrons_eV": 4.71, "least_unscreened_plasma_energy_over_polarisations_eV": 2.94, "polarisation_of_plasmon_and_onset": "along a", "lowest_plasmon_eV": 13.22, "interband_onset_eV": null, "reflectance_percent": {"450 nm": 44, "550 nm": 45, "633 nm": 49, "650 nm": 50}, "permittivity_at_633_nm": {"ε1": -0.37, "ε2": 13}, "interband_ε2": {"0.5 eV": 54, "0.75 eV": 37, "1 eV": 23, "1.25 eV": 16, "1.5 eV": 13, "2 eV": 13, "3 eV": 11, "5 eV": 7.8}, "plasmonic_quality_−ε1/ε2_at_633_nm": 0.03, "colour_CIELAB": {"L*": 73, "a*": 3, "b*": 2, "C*": 4}, "sunlight_absorbed_by_an_opaque_piece_percent": 43, "daylight_through_a_10_nm_film_percent": 34, "width_of_hyperbolic_range_eV": 0.0, "absorption_of_a_small_sphere_in_water_um2_per_um3": {"400 to 700 nm": 19, "700 to 1350 nm": 7.9}, "mean_interband_ε2_from_800_to_2500_nm": 27}, "ground_state": {"method": "r²SCAN", "program": "dft", "energy_above_hull_meV_per_atom": 40, "magnetic_order": "none"}, "notes_on_the_results": {"notes": ["The free electrons' plasma energy is 4.71 eV (5.7 along a, 5.1 along b and 2.9 along c). The plasmon is given for light polarised along a, where the crystal conducts best. That polarisation's ε₁ first rises through zero at 2.37 eV, but with an ε₂ of 12 that is too damped to count as a plasmon. The lowest zero that is sharp, or has little loss, is the plasmon at 13.22 eV.", "For light polarised along a, the ε₂ of the transitions between bands is already over 1 at 0.3 eV, the lowest energy that is looked at, so no onset is given. A clear window, in which it stays under 1 just above the plasmon, is looked for only where the plasmon lies under 5 eV.", "At 633 nm, by axis, ε is −5.4 + 13i along a, −0.72 + 11i along b and 5.0 + 15i along c. Depending on the polarisation, it reflects 57% along a, 45% along b and 45% along c, a contrast of 12 points.", "The absorption of a small sphere of it in water has no strong, clear peak between 0.5 and 5 eV, but rises to 57 μm² per μm³ by 5 eV. The sphere's plasmon needs ε₁ near −3.5 and a small ε₂.", "From 2.68 eV to 5.41 eV, ε₁ is negative for one polarisation and positive for another, and that is the widest of several such stretches. But to count as hyperbolic it has to be larger in size than ε₂ in both, and no such range is 0.05 eV wide. Within that stretch it comes nearest at 2.82 eV, where ε is −4.2 + 15i along a, 2.2 + 9.7i along b and 3.6 + 13i along c."]}, "run_times": {"this_property": ["r²SCAN single point with independent-particle optics (8 atoms, 384 k-points, 192-point k-mesh for the optics, 133 bands, k·p interpolation between the k-points): 1.7 min on 4 vCPUs (AMD EPYC)."]}}